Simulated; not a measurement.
{"formula": "CaRhBi", "space_group": "Pnma", "property": "Bader charges", "method": {"name": "r²SCAN, with Bader's analysis of the density", "program": "our DFT code", "known_error": "In our tests on over 100 crystals, our DFT code's and VASP's mean charges of an element differed by 0.01 e in the median, and by about 0.3 e at most, in perchlorates, where our DFT code's match a calculation with all the electrons."}, "notes": ["A Bader charge is not an oxidation state: in a salt it's usually smaller, and in an alloy it also counts how the atoms share the space.", "Our own script averages the atoms' charges, and gives any maximum of the density on a bond between two like atoms of a non-metal or metalloid to those atoms.", "Electrons between the atoms, as in an electride, count as an atom's unless the density has a maximum there.", "The values leave out spin–orbit coupling."], "values": {"mean_charges_e": {"Ca": 1.38, "Rh": -1.02, "Bi": -0.36}, "mean_basin_volumes_Å3": {"Ca": 14.1, "Rh": 25.8, "Bi": 29.4}}, "structure": {"cell": {"a": 7.41, "b": 4.711, "c": 7.948}, "sites": [["Ca", "4c", 0.0148, 0.25, 0.1987], ["Rh", "4c", 0.3052, 0.25, 0.9133], ["Bi", "4c", 0.1873, 0.25, 0.5876]], "relaxed_in": "r²SCAN", "starting_structure": "a calculated one, made by putting other elements into a structure from the Materials Project or the Crystallography Open Database and relaxing it with the learned potential PET-OMat"}, "ground_state": {"method": "r²SCAN", "program": "our DFT code", "energy_above_hull_meV_per_atom": 21, "magnetic_order": "none"}, "run_times": {"this_property": ["Our DFT code, r²SCAN single point with Bader charges (12 atoms, 320 k-points): 14 s on 16 vCPUs (AMD EPYC)."]}}